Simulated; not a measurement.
{"formula": "La5Ir2Au2", "space_group": "Cmce", "property": "Mössbauer parameters", "of": {"nucleus": "197Au"}, "method": {"name": "r²SCAN", "program": "dft", "known_error": "Those of linear gold(I) were 11 to 38% too small, and those of square-planar gold(III) up to 1.9 mm/s off, most of all where the measured one is near zero."}, "notes": ["Spin–orbit coupling is left out, which can move the gradients at and beside Ir and Au. In our tests it moved some heavy elements' by next to nothing, and Bi's in Bi₂Se₃ by over half.", "The line was fitted to shifts from −1.47 to +2.45 mm/s, so one outside that range may be further off."], "values": {"sites": {"Au": {"isomer_shift_mm_per_s": null, "quadrupole_splitting_mm_per_s": 0.65, "Vzz_1e21_V_per_m2": 5.72, "asymmetry": 0.66, "Vzz_axis": "at 53° to its shortest bond (to La)"}}}, "structure": {"cell": {"a": 15.47, "b": 7.895, "c": 8.049}, "sites": [["La", "4a", 0, 0, 0], ["La", "16g", 0.1269, 0.1691, 0.3308], ["Ir", "8f", 0, 0.1342, 0.6315], ["Au", "8d", 0.208, 0, 0]], "relaxed_in": "r²SCAN", "starting_structure": "a calculated one from the Alexandria database"}, "ground_state": {"method": "r²SCAN", "program": "dft", "energy_above_hull_meV_per_atom": 39, "magnetic_order": "none"}, "notes_on_the_results": {"notes": ["The parameters are for atoms at rest. Velocities are for the γ ray of 77.3 keV. The splitting has the sign of eQVzz, for the ground level's tabulated quadrupole moment Q of +547 mb (Stone, IAEA, INDC(NDS)-0833, 2021).", "At Au the isomer shift comes out as +7.80 mm/s.", "By Löwdin's projections in the DFT code, Au's d orbitals hold 9.61 electrons, and dxy + dx²−y² − (dxz + dyz)/2 − dz² is 0.00, with z along the axis of Vzz. These counts move charge from anions to cations, so they compare only between sites with like neighbours, and to about 0.03 electron. A positive imbalance makes Vzz more positive, but uneven p orbitals, which aren't counted, often outweigh it.", "The isomer shift is against a source in Pt, from the density at the nucleus by a straight line that is fitted to the measured shifts of 12 sites. It misses those by nearly a fifth of their range, so the shift isn't given as a value."]}, "run_times": {"this_property": ["r²SCAN single point with electric field gradients (18 atoms, 448 k-points): 3.6 min on 4 vCPUs (Intel Xeon).", "r²SCAN single point with electric field gradients on a coarser k-mesh as a check (18 atoms, 200 k-points): 2.6 min on 4 vCPUs (Intel Xeon).", "r²SCAN single point (18 atoms, 200 k-points): 47 s on 16 vCPUs (Intel Xeon).", "Together these used 37 vCPU-minutes."]}}